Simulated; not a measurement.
{"formula": "Rb3Tl2AgCl6", "space_group": "C2/m", "property": "refractive index and optical absorption", "method": {"name": "r²SCAN+rVV10 by independent particles, moved to HSE06's gap, without excitons, local fields, phonons or spin–orbit coupling", "program": "dft", "known_error": "In our tests on 54 crystals with direct gaps over 1.2 eV, it missed the refractive index measured below the gap by 3% on average, while Abbe numbers were about a quarter too high, and absorption near the edge was often only half the measured."}, "notes": ["If p, d or f levels of Tl form a band edge, spin–orbit coupling mixes them, which can brighten a weak or forbidden transition, though not one that parity forbids, and can shrink the spread between polarisations.", "The onsets share the error of HSE06's gap. In our tests on ten halides of Tl or Pb, HSE06 without spin–orbit coupling missed the measured gap by 0.3 eV on average, either way.", "In our tests on five halides of Tl or Pb, HSE06's gap with the coupling was 0.4 to 1.0 eV narrower than the measured one.", "Coordinates of k are in the reciprocal axes of the conventional cell.", "The remaining notes are on the crystal's structure and ground state.", "r²SCAN+rVV10 puts Cu's and Ag's filled d levels too high, so such a compound's gap is typically 1 to 2 eV too narrow, and can close.", "With spin–orbit coupling a gap in r²SCAN+rVV10 is usually too narrow, so it needn't be nearer the real one than the gap without."], "caution": "Some of these results are doubtful; see the notes after them.", "structure": {"cell": {"a": 7.821, "b": 13.489, "c": 7.54, "beta": 110.35}, "sites": [["Rb", "2a", 0, 0, 0], ["Rb", "4g", 0, 0.3251, 0], ["Tl", "4h", 0, 0.1635, 0.5], ["Ag", "2d", 0, 0.5, 0.5], ["Cl", "4i", 0.2733, 0, 0.7336], ["Cl", "8j", 0.2738, 0.1526, 0.2756]], "relaxed_in": "r²SCAN+rVV10", "starting_structure": "a calculated one from the Alexandria database"}, "values": {"refractive_index_at_long_wavelengths": 1.79, "electronic_permittivity": 3.21, "refractive_index_at_589_nm": 1.83, "refractive_index_at_589_nm_by_polarisation": {"nearly perpendicular to the ab plane": 1.81, "at 3° from a": 1.84, "along b": 1.84}, "birefringence_at_long_wavelengths": 0.026, "birefringence_at_589_nm": 0.029, "abbe_number": 28, "onset_of_direct_absorption_at_1_per_μm_eV": 4.59, "onset_above_band_gap_eV": 0.08, "onset_of_direct_absorption_at_10_per_μm_eV": 5.2, "direct_absorption_at_589_nm_per_μm": 0, "efficiency_of_an_ideal_solar_cell_0.5_μm_thick_by_direct_absorption_percent": 0.0}, "ground_state": {"method": "r²SCAN+rVV10", "program": "dft", "energy_above_hull_meV_per_atom": 53, "magnetic_order": "none"}, "notes_on_the_results": {"notes": ["Every transition is moved up by 0.76 eV, which makes the least direct gap 4.53 eV, as in HSE06. The band gap in HSE06 is 4.50 eV, and without phonons nothing is absorbed between the two.", "The transition across r²SCAN+rVV10's least direct gap, at the zone-boundary point k = (0, 0, 0.5), is weak: its Kane energy 2|p|²/m is 0.91 eV, as a mean over polarisations. That is summed over the 2 transitions within about 0.03 eV of the lowest. The first transition at that point whose mean Kane energy is 1 eV or more lies 1.39 eV higher.", "Some polarisation reaches 1 per μm at 4.55 eV, and at 4.66 eV all of them do, a spread of 0.10 eV. The first polarisation lies along b and the last nearly perpendicular to the ab plane, 90° apart.", "Up to 12 eV, the mean ε₂, smoothed by 0.1 eV, has peaks of 2.1 at 5.5 eV, 4.5 at 6.9 eV, 4.5 at 7.5 eV and 3.5 at 8.2 eV.", "Spin–orbit coupling, which is left out, narrows the least direct gap by 0.17 eV, and may move the onsets by as much.", "The remaining notes are on the crystal's structure and ground state.", "The crystal's relaxation moved far from the starting structure."]}, "run_times": {"this_property": ["HSE06 single point with band energies (12 atoms, 20 k-points, bands at 4 k-points): 16 s on 16 vCPUs (Intel Xeon).", "r²SCAN+rVV10 single point with independent-particle optics (12 atoms, 60 k-points, 123 bands, k·p interpolation between the k-points): 72 s on 4 vCPUs (Intel Xeon).", "r²SCAN+rVV10 single point with independent-particle optics (12 atoms, 60 k-points, 1 k-point for the optics, 32 empty bands): 40 s on 4 vCPUs (Intel Xeon).", "Together these used 12 vCPU-minutes."]}}